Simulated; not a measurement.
{"formula": "LaAuCd2", "space_group": "Cmcm", "property": "Mössbauer parameters", "of": {"nucleus": "197Au"}, "method": {"name": "r²SCAN", "program": "dft", "known_error": "Those of linear gold(I) were 11 to 38% too small, and those of square-planar gold(III) up to 1.9 mm/s off, most of all where the measured one is near zero."}, "notes": ["Spin–orbit coupling is left out, which can move the gradients at and beside Au. In our tests it moved some heavy elements' by next to nothing, and Bi's in Bi₂Se₃ by over half.", "The line was fitted to shifts from −1.47 to +2.45 mm/s, so one outside that range may be further off."], "values": {"sites": {"Au": {"isomer_shift_mm_per_s": null, "quadrupole_splitting_mm_per_s": 2.85, "Vzz_1e21_V_per_m2": 26.8, "asymmetry": 0.06, "Vzz_axis": "along b (towards a neighbouring La)"}}}, "structure": {"cell": {"a": 4.641, "b": 10.417, "c": 8.019}, "sites": [["La", "4c", 0, 0.0721, 0.25], ["Au", "4c", 0, 0.7775, 0.25], ["Cd", "8f", 0, 0.3637, 0.0564]], "relaxed_in": "r²SCAN", "starting_structure": "a calculated one from the Open Quantum Materials Database"}, "ground_state": {"method": "r²SCAN", "program": "dft", "energy_above_hull_meV_per_atom": 0, "magnetic_order": "none"}, "notes_on_the_results": {"notes": ["The parameters are for atoms at rest. Velocities are for the γ ray of 77.3 keV. The splitting has the sign of eQVzz, for the ground level's tabulated quadrupole moment Q of +547 mb (Stone, IAEA, INDC(NDS)-0833, 2021).", "At Au the isomer shift comes out as +4.88 mm/s.", "By Löwdin's projections in the DFT code, Au's d orbitals hold 9.68 electrons, and dxy + dx²−y² − (dxz + dyz)/2 − dz² is +0.04, with z along the axis of Vzz. These counts move charge from anions to cations, so they compare only between sites with like neighbours, and to about 0.03 electron. A positive imbalance makes Vzz more positive, but uneven p orbitals, which aren't counted, often outweigh it.", "The isomer shift is against a source in Pt, from the density at the nucleus by a straight line that is fitted to the measured shifts of 12 sites. It misses those by nearly a fifth of their range, so the shift isn't given as a value."]}, "run_times": {"this_property": ["r²SCAN single point with electric field gradients (8 atoms, 1,920 k-points): 2.2 min on 4 vCPUs (Intel Xeon).", "r²SCAN single point with electric field gradients on a coarser k-mesh as a check (8 atoms, 960 k-points): 84 s on 4 vCPUs (Intel Xeon).", "r²SCAN single point (8 atoms, 480 k-points): 65 s on 4 vCPUs (Intel Xeon).", "Together these used 19 vCPU-minutes."]}}